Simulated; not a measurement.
{"formula": "Y4Rh2Zn", "space_group": "P4/mmm", "property": "electric field gradients and quadrupole couplings", "method": {"name": "r²SCAN", "program": "dft", "known_error": "In our tests on 74 crystals, 83 quadrupole couplings of various elements lay typically 10% from the measured ones, and within 25% four times in five, though small ones can be far off."}, "caution": "Some of these results are doubtful; see the notes after them.", "values": {"sites": null}, "structure": {"cell": {"a": 4.855, "c": 6.92}, "sites": [["Y", "4i", 0, 0.5, 0.2473], ["Rh", "1a", 0, 0, 0], ["Rh", "1d", 0.5, 0.5, 0.5], ["Zn", "1b", 0, 0, 0.5]], "relaxed_in": "r²SCAN", "starting_structure": "a calculated one from the Alexandria database"}, "ground_state": {"method": "r²SCAN", "program": "dft", "energy_above_hull_meV_per_atom": 83, "magnetic_order": "none"}, "notes_on_the_results": {"notes": ["The gradients are for atoms at rest. Vzz is the tensor's principal value of largest size, in 10²¹ V/m², and η its asymmetry. C_Q is the size of eQVzz/h, for ⁶⁷Zn, which has spin 5/2 and Q = +122 mb (Stone, IAEA, INDC(NDS)-0833, 2021). A site's number counts its element's sites in the structure's order. None is given as a value, since a gradient at Zn didn't settle.", "The gradient at Zn didn't settle, since its Vzz of about −0.12 changes by 0.06 on a coarser mesh of k-points.", "Vzz at other sites: Y +3.21 (with η = 0.98, so of unsure sign), Rh1 −3.41, Rh2 +2.13.", "At another element's site that isn't called unsure, a coarser mesh of k-points may change the gradient by up to a quarter, or by 0.04 × 10²¹ V/m² where it is small."]}, "run_times": {"this_property": ["r²SCAN single point with electric field gradients (7 atoms, 2,304 k-points): 16 s on 16 vCPUs (AMD EPYC).", "r²SCAN single point with electric field gradients (7 atoms, 1,210 k-points): 23 s on 4 vCPUs (AMD EPYC).", "Together these used 5.8 vCPU-minutes."]}}